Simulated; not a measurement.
{"formula": "PdAu2In2", "space_group": "R-3m", "property": "electric field gradients and quadrupole couplings", "method": {"name": "r²SCAN", "program": "our DFT code", "known_error": "These runs use's own PAW data, which differ from the ground state's."}, "notes": ["The gradients are for atoms at rest. Vzz is the tensor's principal value of largest size. A coupling is the size of eQVzz/h, for the isotope's tabulated quadrupole moment Q (Stone, IAEA, INDC(NDS)-0833, 2021).", "Spin–orbit coupling is left out, which can move the gradients at and beside Au and In. In our tests it moved some heavy elements' by next to nothing, and Bi's in Bi₂Se₃ by over half."], "caution": "Some of these results are doubtful; see the notes after them.", "values": {"sites": {"Pd": {"Vzz_1e21_V_per_m2": -2.64, "asymmetry": 0.0, "isotope": "105Pd", "quadrupole_coupling_size_MHz": 42.2, "highest_NQR_line_MHz": 12.7}, "Au": {"Vzz_1e21_V_per_m2": 2.6, "asymmetry": 0.0, "Vzz_axis": "along c (along its bonds to In and Pd)", "isotope": "197Au", "quadrupole_coupling_size_MHz": 34.4, "highest_NQR_line_MHz": 17.2}, "In": {"Vzz_1e21_V_per_m2": 7.16, "asymmetry": 0.0, "isotope": "115In", "quadrupole_coupling_size_MHz": 134, "highest_NQR_line_MHz": 22.3}}}, "structure": {"cell": {"a": 4.626, "c": 14.889}, "sites": [["Pd", "3a", 0, 0, 0], ["Au", "6c", 0, 0, 0.2013], ["In", "6c", 0, 0, 0.3956]], "relaxed_in": "r²SCAN", "starting_structure": "a calculated one from the Alexandria database"}, "ground_state": {"method": "r²SCAN", "program": "our DFT code", "energy_above_hull_meV_per_atom": 91, "magnetic_order": "none"}, "notes_on_the_results": {"notes": ["At Au, a coarser mesh of k-points changes the gradient by 11%.", "By Löwdin's projections in our DFT code, Au's d orbitals hold 9.68 electrons, and dxy + dx²−y² − (dxz + dyz)/2 − dz² is 0.00, with z along the axis of Vzz. These counts move charge from anions to cations, so they compare only between sites with like neighbours, and to about 0.03 electron. A positive imbalance makes Vzz more positive, but uneven p orbitals, which aren't counted, often outweigh it.", "The gradient at Pd is what is left of large parts that cancel. In our repeats of gradients over 0.3 × 10²¹ V/m² that passed our other checks, our DFT code's and VASP's sizes differed by over a quarter at 3 of 36 sites of Pd.", "The gradient at Au is less sure than the known error says. Those of linear gold(I) were 11 to 38% too small, and those of square-planar gold(III) up to 1.9 mm/s off, most of all where the measured one is near zero.", "At Pd and In, a coarser mesh of k-points may change the gradient by up to a quarter, or by 0.04 × 10²¹ V/m² where it is small."]}, "run_times": {"this_property": ["Our DFT code, r²SCAN single point with electric field gradients (5 atoms, 5,324 k-points): 2.2 min on 4 vCPUs (Intel Xeon).", "Our DFT code, r²SCAN single point with electric field gradients on a coarser k-mesh as a check (5 atoms, 1,960 k-points): 21 s on 4 vCPUs (Intel Xeon).", "Our DFT code, r²SCAN single point (5 atoms, 11×11×11 k-mesh): 21 s on 4 vCPUs (AMD EPYC).", "Together these used 12 vCPU-minutes."]}}